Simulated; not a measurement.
{"formula": "MgV2O6", "space_group": "Amm2", "property": "surface energy and band edges", "of": {"face": "(1 1 1)", "terminations": ["O, with O at 0.24 Å and MgV at 0.33 Å beneath it as cut", "O, with O at 0.14 Å and V at 0.29 Å beneath it as cut"]}, "method": {"name": "r²SCAN on a slab", "program": "dft"}, "notes": ["The cut breaks 5.2 V–O (1.84 to 1.88 Å) and 2.6 Mg–O (2.03 Å) bonds per nm², for the two new faces together.", "The slab's two sides differ, so its energy and stress are their means, and any pair of numbers is in the order of the terminations.", "The slab is bare and stoichiometric. A learned potential (PET-OMat) chose its cut.", "The remaining notes are on the crystal's structure and ground state.", "In our tests on thirteen oxides of pentavalent V, the gap in r²SCAN was from 13% narrower than the measured one to 30% wider, and more often wider."], "caution": "Some of these results are doubtful; see the notes after them.", "values": {"mean_surface_energy_J_per_m2": null, "ionisation_energy_eV": null, "electron_affinity_eV": null}, "structure": {"cell": {"a": 5.134, "b": 5.42, "c": 9.587}, "sites": [["Mg", "2a", 0, 0, 0], ["V", "2a", 0, 0, 0.3756], ["V", "2b", 0.5, 0, 0.4986], ["O", "2a", 0, 0, 0.205], ["O", "2b", 0.5, 0, 0.6624], ["O", "8f", 0.2426, 0.2228, 0.44]], "relaxed_in": "r²SCAN", "starting_structure": "a calculated one from the Materials Project", "slab": {"atoms": 45, "thickness_A": 17.4, "surface_cell": {"a": 5.51, "b": 7.47, "gamma": 69.1}}}, "ground_state": {"method": "r²SCAN", "program": "dft", "energy_above_hull_meV_per_atom": 81, "magnetic_order": "none"}, "notes_on_the_results": {"notes": ["As cut, the slab has an electric field inside, from a polar cut or from charge that passes between its sides, and it wasn't relaxed. Another termination of this face needn't have one. Such a field tilts a slab's levels, and makes its energy depend on its thickness. So its figures are unreliable, and none is given as a value.", "The remaining notes are on the crystal's structure and ground state.", "The crystal lies 81 meV per atom above another structure of this formula, one built by analogy with a form of NiV₂O₆, in space group C2/c.", "Another structure of this formula, a measured one (COD 1522587) in space group C2/m, lies 68 meV per atom below the crystal."], "on_the_method": {"known_error": "None applies, since it gives no value."}}, "run_times": {"this_property": ["The learned potential PET-OMat, first guess at the structure, which DFT may not use (9 atoms): 10 s on 4 vCPUs (AMD EPYC).", "The learned potential PET-OMat, screening and relaxations of candidate slabs, 5 runs (at most 128 atoms): from 1.7 min (1 face) to 8.0 min (13 faces) on 16 vCPUs, summing to 17 min.", "r²SCAN single point, 12 runs: from 28 s (54 atoms, 12 k-points, cell with vacuum) to 7.3 min (90 atoms, 64 k-points, cell with vacuum) on 16 vCPUs (Intel Xeon), summing to 22 min.", "r²SCAN single point, 6 runs: from 12 s (9 atoms, 96 k-points) to 50 s (54 atoms, 6 k-points, cell with vacuum) on 4 vCPUs (Intel Xeon), summing to 2.0 min.", "r²SCAN relaxation in a fixed cell, 2 runs (6 k-points, cell with vacuum, 9 steps): 45 s (54 atoms) and 54 s (72 atoms) on 16 vCPUs (Intel Xeon).", "r²SCAN single point with band energies (72 atoms, 12 k-points, bands at 18 k-points, cell with vacuum): 68 s on 16 vCPUs (Intel Xeon).", "r²SCAN single point with band energies, 2 runs (9 atoms, bands at 1 k-point): 8 s (64 k-points) and 9 s (90 k-points) on 4 vCPUs (Intel Xeon).", "HSE06 single point with band energies (9 atoms, 90 k-points, bands at 4 k-points): 19 s on 16 vCPUs (Intel Xeon).", "HSE06 single point (54 atoms, 6 k-points, cell with vacuum): 2.1 min on 16 vCPUs (Intel Xeon).", "Together these used 12 vCPU-hours.", "These runs were for 5 cuts of its faces together."]}}